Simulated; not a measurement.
{"formula": "LaCrSe3", "space_group": "Pnma", "property": "surface energy and band edges", "of": {"face": "(1 0 0)", "termination": "Se, with La at 0.86 Å beneath it as cut"}, "method": {"name": "r²SCAN on a slab, with HSE06 for the band edges that are marked so", "program": "dft", "known_error": "Magnets with a gap are untested, and on ten faces of other crystals ionisation energies were on average 0.8 eV too low in r²SCAN and 0.4 eV off in HSE06, and up to 1.7 and 1.1 too low."}, "notes": ["Those differ slightly, which adds to the error of any difference between the runs, and can by itself fail a check.", "The slab was started in the crystal's magnetic order, and no other was tried at the face.", "The band edges are the crystal's own, and leave out the face's states in the gap.", "The moments are sizes, for each element's outermost atoms, however deep those lie. Each is within a sphere whose radius is about 0.4 of its atom's shortest bond, so a change in that bond at the face changes the value by that alone.", "The cut isn't flat, but goes round some atoms.", "The cut breaks 14.5 La–Se (3.13 to 3.39 Å) and 3.6 Cr–Se (2.51 Å) bonds per nm², for the two new faces together.", "The slab's atoms weren't shaken in DFT, so any distortion that orders the orbitals at the face may have been missed. In our tests with a U on six faces whose ions have a choice of orbitals, shaking lowered two surface energies, by 12 and 23%.", "The slab is bare and stoichiometric. A learned potential (PET-OMat) chose its cut and starting positions, from which r²SCAN relaxed it, with its middle held. A reconstruction may have been missed.", "The remaining notes are on the crystal's structure and ground state.", "r²SCAN can choose the wrong magnetic order, or give one to a crystal that really has none."], "caution": "The crystal's structure or ground state is in some doubt; see the notes after the results.", "structure": {"cell": {"a": 8.256, "b": 3.997, "c": 13.824}, "sites": [["La", "4c", 0.091, 0.25, 0.1717], ["Cr", "4c", 0.3394, 0.25, 0.9482], ["Se", "4c", 0.1931, 0.25, 0.788], ["Se", "4c", 0.3396, 0.25, 0.5054], ["Se", "4c", 0.487, 0.25, 0.1066]], "relaxed_in": "r²SCAN", "starting_structure": "a calculated one from the Materials Project", "slab": {"atoms": 120, "thickness_A": 24.8, "surface_cell": {"a": 4.0, "b": 27.65, "gamma": 90.0}}}, "values": {"surface_energy_J_per_m2": 0.66, "ionisation_energy_eV": 5.14, "electron_affinity_eV": 4.8, "ionisation_energy_hse06_eV": 5.3, "electron_affinity_hse06_eV": 4.7, "gap_at_face_eV": 0.2, "empty_surface_states_below_conduction_bottom_eV": 0.14, "tensile_surface_stress_averaged_over_directions_N_per_m": 0.8, "outer_atoms_move_out_from_slab_middle_A": {"Se": 0.11}, "moment_within_spheres_of_topmost_atoms_μB": {"Cr": 2.96}, "their_moment_within_spheres_in_the_crystal_μB": {"Cr": 2.94}}, "ground_state": {"method": "r²SCAN", "program": "dft", "energy_above_hull_meV_per_atom": 0, "magnetic_order": "antiferromagnetic"}, "notes_on_the_results": {"notes": ["The remaining notes are on the crystal's structure and ground state.", "Without a U, the gap in r²SCAN of a compound with moments on an open d shell can be several times too narrow."]}, "run_times": {"this_property": ["The learned potential PET-OMat, first guess at the structure, which DFT may not use (40 atoms): 9 s on 4 vCPUs (AMD EPYC).", "The learned potential PET-OMat, screening and relaxations of candidate slabs, 4 runs: from 61 s (at most 96 atoms, 1 face) to 5.9 min (at most 96 atoms, 5 faces) on 16 vCPUs, summing to 12 min.", "r²SCAN relaxation in a fixed cell, 6 runs (spin-polarised, cell with vacuum): from 74 s (40 atoms, 12 k-points, 5 steps) to 9.4 min (80 atoms, 12 k-points, 7 steps) on 16 vCPUs (AMD EPYC), summing to 24 min.", "r²SCAN single point, 12 runs (spin-polarised): from 20 s (40 atoms, 5 k-points, cell with vacuum) to 9.1 min (120 atoms, 16 k-points, cell with vacuum) on 16 vCPUs (AMD EPYC), summing to 29 min.", "r²SCAN single point with band energies, 5 runs (spin-polarised): from 22 s (40 atoms, 12 k-points, bands at 1 k-point) to 12 min (120 atoms, 16 k-points, bands at 15 k-points, cell with vacuum) on 16 vCPUs (AMD EPYC), summing to 32 min.", "HSE06 single point with band energies (40 atoms, 5 k-points, bands at 2 k-points, spin-polarised): 62 s on 32 vCPUs (AMD EPYC).", "PBEsol+U single point, 6 runs (40 atoms, 4 k-points, spin-polarised): 23 to 95 s each on 4 vCPUs, summing to 3.8 min.", "PBEsol+U search for the lowest filling of the orbitals (40 atoms, 4 k-points, spin-polarised, light settings): 3.0 min on 4 vCPUs (Intel Xeon 6975P-C).", "HSE06 single point with band energies (40 atoms, 5 k-points, bands at 2 k-points, spin-polarised): 14 min on 32 vCPUs (AMD EPYC).", "HSE06 single point, 2 runs (40 atoms, 5 k-points, spin-polarised, cell with vacuum): 4.2 to 5.1 min each on 16 vCPUs (AMD EPYC).", "HSE06 single point (80 atoms, 5 k-points, spin-polarised, cell with vacuum): 13 min on 32 vCPUs (Intel Xeon).", "Together these used 44 vCPU-hours.", "These runs were for 3 cuts of its faces together."]}}